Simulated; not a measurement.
{"material": "amorphous SiO₂/largely crystalline HfO₂ with an oxide layer of 75% Al and 25% Y", "family": "dipole layers between amorphous silica and largely crystalline hafnia", "design": {"dopant": "Al", "codopant": "Y", "share": 25}, "added_cations_1e14_per_cm2": {"Al": 5.44, "Y": 1.81}, "method": "Learned potentials made this structure. NEP89 quenched the two films, and PET-MAD relaxed them, and then, with every mass set to 25 u, melted the middle of the stack at 5000 K, held it at 3200 K for 4.5 ps, cooled it to 1400 K in 9 ps and then to 100 K, and relaxed it. r²SCAN at 500 eV (PAW, Γ point, dipole correction) then relaxed it for up to 12 steps, towards 0.12 eV/Å. Atoms tagged 0 stayed where the potentials put them, and those tagged 2 moved as one body. The undoped stacks' and crystalline oxides' values were calculated beforehand in the DFT code, with the same PAW files. A threshold shift is the vacuum step of a blank, which is the same stack with a layer of HfO₂, less this stack's.", "check_against_measurements": "This method missed its check: for six elements, differences between mean shifts were 0.32 V off, where 0.25 was allowed and predicting no change gives 0.44. That supports a large change's direction, and not its size. The other quantities are unchecked. Measured with Al alone, in other stacks: +40 mV for each 10¹⁴/cm² (Suarez-Segovia et al., IEEE Electron Device Letters), and +0.12 V for 0.56 nm of its oxide (Zheng et al., IEEE Transactions on Electron Devices, 2022). Measured with Y alone, in other stacks: −0.14 V for 0.1 nm of its oxide, and −0.22 V for 0.7 nm (Zheng et al., IEEE Transactions on Electron Devices, 2022).", "limits": "There is no silicon channel, gate metal or fixed charge, and the layer was put at the interface by hand. The potentials have no explicit long-range electrostatics. PET-MAD's energies favour large dipoles more than r²SCAN's do, so it probably exaggerates differences between layers. The slab's free faces can set its gap. The melt's height is fixed by an assumed volume for each oxide, which the added thickness mostly repeats.", "note": "This is one small glass. Its step scatters from glass to glass by 0.6 to 1.2 V, depending on the layer, so only the mean of many is a prediction. A state's shares are as the DFT code divides it among the atoms, and another division would give other shares.", "zero_of_the_shifts": "The blank only adds HfO₂ to HfO₂, which should shift nothing, yet its vacuum step lies 0.26 ± 0.05 V from that of the stack with no layer, for an unknown cause. So the zero of these shifts is unsure by about that much, and those from the blank were mostly more negative than the measured ones. This layer's mean shift is negative from the blank and positive from the stack with no layer, so the calculation doesn't show which way it moves a threshold.", "threshold_shift_of_all_cells_V": {"mean": -0.074, "standard_error": 0.081, "cells": 128, "mean_from_the_stack_with_no_layer": 0.19}, "r2SCAN": {"vacuum_step_hafnia_less_silica_eV": -1.718, "slab_gap_eV": 4.278, "highest_filled_state_shares": {"Si": 0.02, "O": 0.95, "Hf": 0.01, "Al": 0.01, "Y": 0.0}, "lowest_empty_state_shares": {"Si": 0.0, "O": 0.39, "Hf": 0.61, "Al": 0.0, "Y": 0.0}, "threshold_shift_V": 0.313, "largest_force_left_eV_per_angstrom": 0.109, "dopants": {"Al": {"effective_coordination_number": 3.93, "oxygen_bond_angstrom": 1.768, "share_of_its_oxygens_on_Si": 0.32, "share_of_its_oxygens_on_Hf": 0.64}, "Y": {"effective_coordination_number": 4.54, "oxygen_bond_angstrom": 2.225, "share_of_its_oxygens_on_Si": 0.11, "share_of_its_oxygens_on_Hf": 0.56}}, "Si_O_Si_bridges": 43, "oxygens_on_one_Si": 10, "O_O_bonds": 0}, "structure_from_the_learned_potentials": {"cell_angstrom": [10.5, 10.5, 29.0], "elements": "Si O Si O O Si Si O Si O O O O Si O Si O O O O Si O Si O O Si Si Si O O O O Si O O Si O O O Si O O O Si O Si O O O O O O O Si Si O O O O O O O Si Si Si O Si O O Si O O O Hf O O O Hf Hf O Hf O O O O O O O O O O Hf O O O Hf O O O Hf O O O O O Hf O O O Hf O Hf O Hf Hf O Hf O O O O O Hf Hf O Hf Hf O O O Hf O Hf Hf O O Hf O O O Hf O Hf Hf Al Al O O O Y Al Y Al Al O O O Al O O O O O O", "tags": "00001100011011111111101000011110101011010100110101001100111000000000110012211121221212212221111111212211222122122122121112221111221221122122211111111111111111111111", "positions_angstrom": [[4.75, 7.036, 8.809], [2.42, 5.132, 6.063], [0.911, 1.338, 6.328], [9.968, 1.146, 5.559], [8.23, 0.892, 12.172], [7.154, 5.528, 9.414], [4.015, 5.354, 6.44], [6.361, 6.863, 9.019], [9.177, 10.267, 5.992], [10.058, 7.466, 9.748], [3.024, 1.791, 11.494], [8.077, 5.046, 8.161], [0.009, 2.193, 12.311], [4.182, 0.718, 11.137], [6.021, 4.56, 10.106], [9.443, 6.703, 13.55], [2.416, 4.267, 10.724], [10.17, 6.325, 12.145], [4.509, 0.804, 9.551], [1.875, 8.788, 9.914], [1.541, 4.816, 9.481], [4.184, 5.686, 8.049], [3.051, 8.363, 10.974], [8.884, 2.545, 8.273], [4.571, 6.675, 5.652], [6.017, 2.934, 6.415], [1.333, 4.062, 6.656], [6.945, 1.633, 11.565], [2.684, 7.601, 12.329], [4.442, 3.869, 12.31], [3.676, 9.757, 11.507], [9.097, 10.41, 7.632], [9.379, 4.368, 15.608], [2.568, 8.235, 5.671], [5.822, 1.258, 15.329], [8.727, 3.839, 7.3], [10.5, 7.582, 14.355], [6.994, 1.374, 9.944], [7.56, 3.459, 6.211], [9.737, 6.125, 10.624], [10.188, 4.301, 6.663], [5.518, 0.99, 12.022], [1.618, 2.688, 5.822], [0.97, 7.788, 9.024], [1.814, 6.37, 9.091], [9.818, 0.856, 11.719], [4.386, 8.223, 7.748], [6.931, 3.192, 12.057], [6.209, 0.022, 7.667], [9.84, 0.8, 10.081], [0.701, 8.116, 7.49], [10.209, 9.089, 5.471], [10.49, 4.833, 9.963], [2.944, 3.344, 11.923], [6.171, 10.5, 6.037], [0.667, 1.459, 7.927], [8.163, 5.845, 10.621], [2.218, 3.465, 13.393], [4.155, 7.442, 10.23], [5.818, 1.536, 5.576], [7.659, 10.104, 5.462], [1.819, 3.884, 8.178], [4.148, 8.184, 6.126], [5.887, 1.155, 8.777], [1.2, 8.951, 6.185], [4.926, 4.071, 6.023], [9.696, 1.158, 8.518], [5.078, 9.391, 5.536], [8.015, 7.408, 13.408], [5.901, 4.426, 11.732], [1.77, 10.483, 6.197], [5.759, 2.565, 7.986], [3.886, 1.908, 18.757], [4.316, 2.518, 23.114], [0.316, 9.521, 21.526], [7.12, 5.812, 17.842], [6.516, 0.874, 19.941], [5.776, 9.594, 19.399], [6.982, 7.768, 22.011], [10.092, 9.626, 15.937], [4.319, 6.016, 23.113], [3.173, 0.768, 23.536], [8.283, 0.77, 16.088], [5.615, 7.766, 23.484], [3.24, 6.558, 14.97], [0.318, 6.02, 21.526], [5.567, 9.52, 21.528], [7.954, 3.629, 15.957], [0.363, 4.268, 23.481], [8.092, 2.518, 21.722], [8.095, 6.018, 21.721], [5.742, 6.026, 19.341], [6.62, 7.809, 19.888], [0.899, 0.973, 14.732], [1.352, 7.642, 19.948], [8.616, 9.12, 17.169], [10.397, 3.132, 15.265], [1.4, 0.71, 19.876], [8.423, 4.268, 23.534], [0.302, 6.098, 19.061], [5.564, 2.519, 21.527], [3.174, 7.769, 23.535], [1.356, 1.748, 17.592], [9.519, 10.424, 18.426], [0.313, 2.517, 21.523], [9.568, 2.517, 23.11], [3.172, 4.268, 23.538], [7.182, 8.107, 16.01], [5.614, 4.267, 23.483], [9.571, 9.517, 23.114], [3.888, 9.611, 19.178], [9.567, 6.017, 23.111], [0.366, 0.769, 23.483], [8.224, 4.096, 18.179], [1.731, 4.268, 22.01], [2.844, 9.519, 21.724], [2.931, 0.397, 17.964], [5.567, 6.017, 21.526], [9.462, 2.473, 17.96], [9.66, 4.443, 19.566], [4.373, 4.563, 19.19], [8.425, 0.77, 23.538], [4.318, 9.518, 23.112], [6.981, 0.768, 22.012], [6.653, 9.858, 17.602], [0.429, 9.367, 19.374], [0.632, 9.443, 14.178], [6.659, 2.679, 17.816], [2.842, 2.519, 21.725], [2.845, 6.017, 21.724], [5.499, 2.654, 19.425], [5.614, 0.77, 23.485], [1.731, 0.767, 22.009], [5.766, 9.837, 15.672], [9.254, 5.278, 14.321], [8.093, 9.518, 21.73], [1.733, 7.768, 22.009], [1.598, 9.352, 17.767], [8.424, 7.765, 23.537], [0.365, 7.769, 23.482], [6.98, 4.268, 22.009], [1.699, 4.078, 19.523], [10.241, 1.192, 16.438], [0.434, 2.536, 19.318], [3.464, 7.898, 13.853], [7.099, 2.056, 16.205], [9.678, 7.769, 18.443], [4.899, 7.048, 17.68], [5.967, 5.817, 12.491], [2.891, 7.752, 16.814], [0.78, 2.49, 13.824], [3.992, 4.608, 14.773], [2.903, 4.508, 18.179], [6.397, 6.929, 13.768], [6.865, 4.302, 19.878], [5.227, 8.359, 14.105], [0.011, 10.055, 12.385], [6.28, 6.686, 16.571], [2.459, 9.026, 14.725], [1.931, 6.028, 17.885], [3.386, 3.981, 16.615], [4.053, 9.876, 16.563], [9.701, 5.121, 17.024], [5.936, 5.819, 15.122]]}, "structure_after_r2SCAN": {"cell_angstrom": [10.5, 10.5, 29.0], "elements": "Si O Si O O Si Si O Si O O O O Si O Si O O O O Si O Si O O Si Si Si O O O O Si O O Si O O O Si O O O Si O Si O O O O O O O Si Si O O O O O O O Si Si Si O Si O O Si O O O Hf O O O Hf Hf O Hf O O O O O O O O O O Hf O O O Hf O O O Hf O O O O O Hf O O O Hf O Hf O Hf Hf O Hf O O O O O Hf Hf O Hf Hf O O O Hf O Hf Hf O O Hf O O O Hf O Hf Hf Al Al O O O Y Al Y Al Al O O O Al O O O O O O", "tags": "00001100011011111111101000011110101011010100110101001100111000000000110012211121221212212221111111212211222122122122121112221111221221122122211111111111111111111111", "positions_angstrom": [[4.75, 7.036, 8.809], [2.42, 5.132, 6.063], [0.911, 1.338, 6.328], [9.968, 1.146, 5.559], [8.226, 0.834, 12.164], [7.156, 5.525, 9.405], [4.015, 5.354, 6.44], [6.361, 6.863, 9.019], [9.177, 10.267, 5.992], [10.053, 7.458, 9.73], [3.0, 1.743, 11.454], [8.077, 5.046, 8.161], [0.019, 2.111, 12.293], [4.184, 0.692, 11.119], [6.036, 4.53, 10.07], [9.482, 6.61, 13.506], [2.406, 4.255, 10.716], [10.223, 6.291, 12.1], [4.51, 0.791, 9.54], [1.876, 8.797, 9.9], [1.533, 4.81, 9.474], [4.184, 5.686, 8.049], [3.042, 8.353, 10.958], [8.884, 2.545, 8.273], [4.571, 6.675, 5.652], [6.017, 2.934, 6.415], [1.333, 4.062, 6.656], [6.956, 1.596, 11.55], [2.639, 7.592, 12.303], [4.463, 3.773, 12.236], [3.697, 9.726, 11.503], [9.097, 10.41, 7.632], [9.439, 4.256, 15.521], [2.568, 8.235, 5.671], [5.922, 1.14, 15.263], [8.727, 3.839, 7.3], [10.501, 7.499, 14.348], [7.002, 1.36, 9.934], [7.56, 3.459, 6.211], [9.738, 6.112, 10.594], [10.188, 4.301, 6.663], [5.517, 0.978, 12.006], [1.618, 2.688, 5.822], [0.97, 7.788, 9.024], [1.815, 6.37, 9.107], [9.814, 0.784, 11.704], [4.386, 8.223, 7.748], [6.962, 3.16, 12.033], [6.209, 0.022, 7.667], [9.83, 0.767, 10.071], [0.701, 8.116, 7.49], [10.209, 9.089, 5.471], [10.474, 4.819, 9.923], [2.946, 3.297, 11.878], [6.171, 10.5, 6.037], [0.667, 1.459, 7.927], [8.162, 5.844, 10.615], [2.252, 3.405, 13.358], [4.147, 7.425, 10.23], [5.818, 1.536, 5.576], [7.659, 10.104, 5.462], [1.819, 3.884, 8.178], [4.148, 8.184, 6.126], [5.887, 1.155, 8.777], [1.2, 8.951, 6.185], [4.926, 4.071, 6.023], [9.696, 1.158, 8.518], [5.078, 9.391, 5.536], [8.044, 7.285, 13.349], [5.909, 4.367, 11.686], [1.77, 10.483, 6.197], [5.759, 2.565, 7.986], [3.972, 1.831, 18.681], [4.378, 2.431, 23.052], [0.377, 9.434, 21.463], [7.195, 5.703, 17.766], [6.596, 0.787, 19.877], [5.866, 9.505, 19.34], [7.044, 7.68, 21.949], [10.217, 9.553, 15.886], [4.38, 5.929, 23.051], [3.234, 0.681, 23.474], [8.38, 0.647, 16.052], [5.676, 7.679, 23.421], [3.301, 6.435, 14.902], [0.38, 5.933, 21.463], [5.628, 9.433, 21.465], [8.028, 3.502, 15.881], [0.425, 4.18, 23.418], [8.153, 2.43, 21.66], [8.156, 5.931, 21.658], [5.827, 5.936, 19.266], [6.701, 7.716, 19.829], [1.014, 0.869, 14.656], [1.42, 7.547, 19.882], [8.708, 9.053, 17.082], [10.461, 3.014, 15.208], [1.478, 0.615, 19.815], [8.484, 4.181, 23.471], [0.38, 6.015, 18.983], [5.625, 2.432, 21.465], [3.236, 7.682, 23.473], [1.438, 1.659, 17.541], [9.589, 10.324, 18.372], [0.374, 2.43, 21.46], [9.629, 2.43, 23.048], [3.233, 4.181, 23.476], [7.257, 8.019, 15.94], [5.675, 4.18, 23.421], [9.632, 9.43, 23.052], [3.982, 9.535, 19.125], [9.629, 5.93, 23.048], [0.428, 0.682, 23.42], [8.304, 3.992, 18.104], [1.792, 4.181, 21.947], [2.906, 9.432, 21.661], [3.027, 0.305, 17.907], [5.628, 5.93, 21.464], [9.54, 2.365, 17.905], [9.745, 4.36, 19.48], [4.455, 4.479, 19.126], [8.486, 0.683, 23.476], [4.38, 9.431, 23.05], [7.042, 0.681, 21.95], [6.718, 9.76, 17.536], [0.505, 9.276, 19.306], [0.7, 9.337, 14.116], [6.744, 2.567, 17.75], [2.903, 2.432, 21.662], [2.907, 5.93, 21.661], [5.584, 2.562, 19.361], [5.676, 0.682, 23.422], [1.792, 0.68, 21.946], [5.837, 9.728, 15.614], [9.317, 5.153, 14.225], [8.155, 9.431, 21.667], [1.794, 7.681, 21.947], [1.688, 9.27, 17.716], [8.485, 7.678, 23.475], [0.427, 7.682, 23.419], [7.042, 4.181, 21.947], [1.786, 3.981, 19.466], [10.35, 1.107, 16.372], [0.512, 2.446, 19.253], [3.5, 7.79, 13.804], [7.193, 1.929, 16.15], [9.771, 7.681, 18.352], [4.985, 6.963, 17.61], [5.924, 5.754, 12.453], [2.956, 7.656, 16.746], [0.844, 2.392, 13.772], [4.069, 4.493, 14.723], [2.982, 4.408, 18.125], [6.426, 6.837, 13.719], [6.948, 4.21, 19.811], [5.258, 8.251, 14.057], [-0.008, 9.968, 12.356], [6.367, 6.597, 16.509], [2.505, 8.892, 14.716], [2.015, 5.925, 17.82], [3.479, 3.884, 16.565], [4.127, 9.79, 16.499], [9.764, 5.018, 16.926], [6.008, 5.719, 15.074]]}, "run_times": ["melt and quench of 2 cells with the learned potential PET-MAD, 64 runs (164 atoms): 2,008 to 5,995 s each on 4 vCPUs (AMD EPYC, Intel Xeon).", "r²SCAN relaxation, 128 runs (164 atoms): 88 to 833 s each on 16 vCPUs (AMD EPYC, Intel Xeon).", "HSE06 single point, 4 runs (164 atoms): 411 to 614 s each on 16 vCPUs (AMD EPYC)."]}